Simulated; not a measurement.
{"formula": "FeNiRh", "space_group": "Imm2", "property": "Bader charges", "method": {"name": "r²SCAN, with Bader's analysis of the density", "program": "our DFT code", "known_error": "In our tests on over 100 crystals, our DFT code's and VASP's mean charges of an element differed by 0.01 e in the median, and by about 0.3 e at most, in perchlorates, where our DFT code's match a calculation with all the electrons."}, "notes": ["A Bader charge is not an oxidation state: in a salt it's usually smaller, and in an alloy it also counts how the atoms share the space.", "Our own script averages the atoms' charges, and gives any maximum of the density on a bond between two like atoms of a non-metal or metalloid to those atoms.", "Electrons between the atoms, as in an electride, count as an atom's unless the density has a maximum there.", "The remaining notes are on the crystal's structure and ground state.", "r²SCAN puts the magnetic metals Cr, Fe and Co too low in energy beside many of their compounds, so one that has been made can seem unstable, most of all where that element is among its competing phases.", "r²SCAN can give a metal moments that are too large, or that the real one lacks, and can choose the wrong order."], "caution": "The crystal's structure or ground state is in some doubt; see the notes after the results.", "structure": {"cell": {"a": 2.854, "b": 2.999, "c": 8.75}, "sites": [["Fe", "2a", 0, 0, 0], ["Ni", "2a", 0, 0, 0.3516], ["Rh", "2a", 0, 0, 0.6667]], "relaxed_in": "r²SCAN", "starting_structure": "a calculated one from the Alexandria database"}, "values": {"mean_charges_e": {"Fe": 0.6, "Ni": -0.09, "Rh": -0.51}, "mean_basin_volumes_Å3": {"Fe": 10.1, "Ni": 11.6, "Rh": 15.8}}, "ground_state": {"method": "r²SCAN", "program": "our DFT code", "energy_above_hull_meV_per_atom": 97, "magnetic_order": "ferromagnetic"}, "notes_on_the_results": {"notes": ["The remaining notes are on the crystal's structure and ground state.", "The crystal's relaxation moved far from the starting structure.", "The ground state leaves out spin–orbit coupling, which is strong on Rh, and can change or remove the moments, and with them the order and any gap."]}, "run_times": {"this_property": ["Our DFT code, r²SCAN single point with Bader charges (3 atoms, 6,480 k-points, spin-polarised): 35 s on 16 vCPUs (AMD EPYC)."]}}